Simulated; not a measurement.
{"formula": "MnPd6Al", "space_group": "P4/mmm", "property": "electric field gradients and quadrupole couplings", "method": {"name": "r²SCAN", "program": "our DFT code", "known_error": "In our tests on 74 crystals, none a known magnet or with a U, 83 quadrupole couplings lay typically 10% from the measured ones, but small ones can be far off, and in four salts with nearly degenerate d orbitals Fe's Mössbauer splittings were mostly 1.6 to 3 times too large."}, "notes": ["The gradients are for atoms at rest. Vzz is the tensor's principal value of largest size. A coupling is the size of eQVzz/h, for the isotope's tabulated quadrupole moment Q (Stone, IAEA, INDC(NDS)-0833, 2021). A site's number counts its element's sites in the structure's order.", "The gradients are those of the magnetic state, whose order, uneven filling of the orbitals or slight distortion can give a site a gradient or an asymmetry that the structure's symmetry forbids. Where it makes a site's atoms differ, the largest is given. An NQR line leaves out the hyperfine field of that order, which would split it.", "The remaining notes are on the crystal's structure and ground state.", "r²SCAN can give a metal moments that are too large, or that the real one lacks, and can choose the wrong order."], "caution": "Some of these results are doubtful; see the notes after them.", "values": {"sites": {"Mn": {"Vzz_1e21_V_per_m2": 0.13, "asymmetry": 0.0, "isotope": "55Mn", "quadrupole_coupling_size_MHz": 1.05, "highest_NQR_line_MHz": 0.314}, "Pd1": {"Vzz_1e21_V_per_m2": -2.61, "asymmetry": 0.0, "isotope": "105Pd", "quadrupole_coupling_size_MHz": 41.7, "highest_NQR_line_MHz": 12.5}, "Pd2": {"Vzz_1e21_V_per_m2": -2.9, "asymmetry": 0.0, "isotope": "105Pd", "quadrupole_coupling_size_MHz": 46.2, "highest_NQR_line_MHz": 13.9}, "Pd3": {"Vzz_1e21_V_per_m2": -3.3, "asymmetry": 0.23, "isotope": "105Pd", "quadrupole_coupling_size_MHz": 52.6, "highest_NQR_line_MHz": 15.6}, "Al": {"Vzz_1e21_V_per_m2": -0.25, "asymmetry": 0.0, "Vzz_axis": "along c", "isotope": "27Al", "quadrupole_coupling_size_MHz": 0.9, "highest_NQR_line_MHz": 0.27}}}, "structure": {"cell": {"a": 3.903, "c": 7.699}, "sites": [["Mn", "1a", 0, 0, 0], ["Pd", "1c", 0.5, 0.5, 0], ["Pd", "1d", 0.5, 0.5, 0.5], ["Pd", "4i", 0, 0.5, 0.2543], ["Al", "1b", 0, 0, 0.5]], "relaxed_in": "r²SCAN", "starting_structure": "a calculated one from the Alexandria database"}, "ground_state": {"method": "r²SCAN", "program": "our DFT code", "energy_above_hull_meV_per_atom": 27, "magnetic_order": "ferromagnetic"}, "notes_on_the_results": {"notes": ["By Löwdin's projections, Al's p orbital along the axis of Vzz holds 0.73 electrons, and the two across it 0.68 each on average. These counts move charge from anions to cations, so they compare only between sites with like neighbours, and to about 0.03 electron. In our tests an imbalance of under 0.2 electron followed the gradient poorly.", "The gradient at Pd1, Pd2 and Pd3 is what is left of large parts that cancel. In our repeats of gradients over 0.3 × 10²¹ V/m² that passed our other checks, our DFT code's and VASP's sizes differed by over a quarter at 3 of 36 sites of Pd and 12 of 55 of Pt.", "At Mn, Pd1, Pd2 and Pd3, a coarser mesh of k-points may change the gradient by up to a quarter, or by 0.04 × 10²¹ V/m² where it is small."]}, "run_times": {"this_property": ["Our DFT code, r²SCAN single point with electric field gradients, 2 runs (8 atoms, spin-polarised): 26 s (1,536 k-points) and 72 s (3,388 k-points) on 16 vCPUs (AMD EPYC).", "Our DFT code, r²SCAN single point (8 atoms, 784 k-points, spin-polarised): 89 s on 4 vCPUs (AMD EPYC).", "Together these used 32 vCPU-minutes."]}}